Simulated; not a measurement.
{"material": "amorphous SiO₂/largely crystalline HfO₂ with an oxide layer of Ce, at 10.9×10¹⁴ cations/cm²", "family": "thinner and thicker dipole layers between amorphous silica and largely crystalline hafnia", "design": {"dopant": "Ce", "codopant": null, "share": 50, "cations": 12}, "added_cations_1e14_per_cm2": {"Ce": 10.88}, "method": "Learned potentials made this structure. NEP89 quenched the two films, and PET-MAD relaxed them, and then, with every mass set to 25 u, melted the middle of the stack at 5000 K, held it at 3200 K for 4.5 ps, cooled it to 1400 K in 9 ps and then to 100 K, and relaxed it. r²SCAN at 500 eV (PAW, Γ point, dipole correction) then relaxed it for up to 12 steps, towards 0.12 eV/Å. Atoms tagged 0 stayed where the potentials put them, and those tagged 2 moved as one body. The undoped stacks' and crystalline oxides' values were calculated beforehand in the DFT code, with the same PAW files. A threshold shift is the vacuum step of a blank, which is the same stack with a layer of HfO₂, less this stack's. The blank's layer has as many cations as this one. What HSE06 adds to the blank is taken from a blank with eight. No cell was tested for whether bonds still join the silica to the hafnia.", "check_against_measurements": "At this dose the method failed its check. With La, Al and Y, mean shifts from the blank were 0.37 V off, where predicting no shift gives 0.29, though the three came out in the measured order. From the stack with no layer, which wasn't the check's zero, they were 0.20 V off. The measured values were interpolated or scaled from other doses, and the other elements and quantities are unchecked at this one. No measured shift was compared for Ce.", "limits": "There is no silicon channel, gate metal or fixed charge, and the layer was put at the interface by hand. The potentials have no explicit long-range electrostatics. PET-MAD's energies favour large dipoles more than r²SCAN's do, so it probably exaggerates differences between layers. The slab's free faces can set its gap. The melt's height is fixed by an assumed volume for each oxide, which the added thickness mostly repeats.", "note": "This is one small glass. Its step scatters from glass to glass by 0.6 to 1.2 V, depending on the layer, so only the mean of many is a prediction. A state's shares are as the DFT code divides it among the atoms, and another division would give other shares.", "zero_of_the_shifts": "The blank only adds HfO₂ to HfO₂, which should shift nothing, yet its vacuum step lies 0.41 ± 0.05 V from that of the stack with no layer, for an unknown cause. So the zero of these shifts is unsure by about that much, and those from the blank were mostly more negative than the measured ones.", "threshold_shift_of_all_cells_V": {"mean": -0.742, "standard_error": 0.063, "cells": 125, "mean_from_the_stack_with_no_layer": -0.341}, "r2SCAN": {"vacuum_step_hafnia_less_silica_eV": -1.376, "slab_gap_eV": 1.246, "highest_filled_state_shares": {"Si": 0.0, "O": 0.89, "Hf": 0.04, "Ce": 0.07}, "lowest_empty_state_shares": {"Si": 0.0, "O": 0.03, "Hf": 0.0, "Ce": 0.97}, "threshold_shift_V": -0.553, "largest_force_left_eV_per_angstrom": 0.091, "dopants": {"Ce": {"effective_coordination_number": 5.05, "oxygen_bond_angstrom": 2.245, "share_of_its_oxygens_on_Si": 0.36, "share_of_its_oxygens_on_Hf": 0.48}}, "Si_O_Si_bridges": 40, "oxygens_on_one_Si": 16, "O_O_bonds": 0}, "structure_from_the_learned_potentials": {"cell_angstrom": [10.5, 10.5, 31.0], "elements": "Si Si O O Si O O Si O Si Si Si O O O O Si Si O O O O Si O O O O O Si O Si O O O O O Si O Si O Si O O O O O O O O O Si O Si Si Si Si O Si O O O O O Si Si O O O O O O Si O Hf O Hf O O O O O O O O O Hf O Hf Hf O O O O O O Hf Hf O Hf Hf O O O O O O Hf Hf O Hf Hf Hf O O Hf O Hf O O Hf O Hf O O Hf Hf O Hf O O O O O O Hf O O O O Hf O Hf O O O Ce O O O O O O Ce O O O Ce Ce O O Ce O Ce Ce O Ce O O O Ce O Ce Ce O O O O Ce O O", "tags": "011000010001101000101101010110100101011010111000000101110001111011010101222121111121211212211212111121122221112122212222222212112221112211221111111111111111111111111111111111111111", "positions_angstrom": [[4.136, 7.156, 6.307], [9.278, 0.721, 10.402], [8.049, 4.616, 11.148], [8.192, 3.64, 8.625], [0.783, 10.255, 5.959], [3.46, 0.611, 8.991], [5.888, 6.121, 8.526], [4.59, 7.472, 12.072], [10.328, 5.417, 7.904], [1.398, 2.364, 6.453], [1.23, 7.497, 5.878], [9.863, 6.063, 16.324], [2.559, 7.292, 18.144], [1.045, 3.868, 6.029], [2.178, 3.034, 9.539], [9.166, 0.664, 8.824], [3.33, 0.616, 7.384], [4.938, 7.411, 8.922], [2.924, 0.406, 11.483], [4.761, 0.127, 6.844], [9.413, 5.506, 19.788], [4.914, 8.924, 12.799], [5.347, 4.935, 7.504], [5.482, 0.25, 11.006], [4.253, 4.158, 8.413], [8.813, 9.772, 10.891], [7.31, 9.97, 7.06], [1.343, 6.381, 9.856], [9.579, 8.328, 10.893], [4.71, 5.647, 6.188], [0.793, 1.441, 15.282], [0.608, 2.029, 7.834], [0.932, 1.259, 5.324], [0.384, 1.146, 10.466], [3.703, 7.352, 7.866], [4.85, 7.413, 10.5], [5.804, 9.42, 7.128], [4.425, 2.554, 10.551], [0.992, 6.324, 13.986], [8.168, 1.87, 6.679], [0.732, 2.403, 9.44], [9.794, 10.191, 6.555], [0.639, 8.642, 11.166], [8.4, 2.012, 10.905], [3.255, 4.976, 10.857], [0.265, 6.257, 5.435], [1.03, 7.616, 7.508], [5.348, 8.243, 6.06], [2.071, 10.156, 6.978], [5.714, 8.797, 8.632], [7.937, 3.423, 7.052], [10.27, 3.579, 9.998], [8.584, 0.428, 7.302], [4.074, 0.942, 10.489], [3.576, 3.738, 9.837], [2.096, 6.076, 11.256], [6.418, 3.913, 6.875], [10.377, 4.962, 6.342], [2.784, 7.264, 5.45], [2.948, 7.287, 12.055], [1.066, 5.686, 12.463], [4.811, 0.945, 13.455], [10.059, 5.813, 14.684], [0.256, 6.779, 8.673], [8.656, 3.503, 10.178], [8.862, 7.457, 12.054], [2.973, 2.084, 6.754], [9.554, 7.572, 9.419], [0.846, 8.879, 5.108], [5.47, 6.464, 12.95], [8.918, 4.305, 6.097], [5.735, 10.414, 12.603], [3.446, 0.313, 25.828], [10.066, 7.311, 24.364], [5.932, 2.062, 24.064], [8.672, 5.522, 21.691], [5.93, 5.561, 24.072], [4.392, 5.596, 20.26], [4.025, 1.84, 19.802], [6.061, 1.956, 21.26], [0.476, 5.275, 17.22], [6.431, 1.894, 15.7], [0.681, 9.06, 24.072], [9.27, 8.432, 19.635], [0.679, 5.562, 24.078], [5.598, 7.252, 20.623], [4.092, 9.073, 20.08], [2.153, 2.062, 25.456], [2.617, 1.838, 18.272], [8.695, 3.81, 25.833], [8.656, 2.067, 23.869], [6.595, 0.889, 18.843], [1.05, 2.512, 19.293], [3.409, 2.068, 23.872], [4.545, 0.122, 22.21], [10.066, 3.811, 24.361], [8.063, 2.051, 21.797], [7.57, 4.007, 14.236], [3.464, 9.023, 17.756], [3.73, 2.028, 21.803], [5.931, 9.06, 24.069], [9.959, 0.6, 22.218], [7.627, 10.498, 21.511], [3.407, 9.059, 23.876], [3.444, 3.811, 25.831], [8.653, 5.56, 23.876], [2.152, 5.56, 25.461], [9.363, 9.191, 21.517], [2.194, 10.403, 18.283], [2.826, 9.189, 21.733], [2.152, 9.06, 25.46], [5.855, 0.031, 20.476], [8.695, 0.314, 25.823], [8.693, 7.311, 25.834], [7.401, 9.06, 25.457], [7.529, 7.267, 14.573], [10.069, 0.312, 24.356], [6.254, 3.81, 25.882], [3.404, 5.56, 23.874], [7.403, 2.062, 25.453], [3.444, 7.31, 25.829], [4.819, 0.312, 24.358], [6.256, 0.313, 25.882], [1.004, 3.81, 25.888], [3.013, 5.361, 21.717], [7.401, 5.56, 25.459], [0.862, 9.149, 20.933], [0.607, 2.18, 21.255], [1.006, 0.312, 25.882], [1.003, 7.313, 25.892], [6.253, 7.312, 25.885], [6.674, 8.783, 19.87], [4.254, 0.777, 16.926], [5.511, 8.94, 17.445], [4.815, 3.811, 24.357], [8.655, 9.057, 23.874], [9.206, 2.195, 20.186], [7.185, 6.774, 21.645], [0.681, 2.063, 24.069], [4.816, 7.309, 24.358], [7.592, 9.569, 16.167], [6.27, 0.36, 17.047], [1.683, 5.334, 20.144], [4.57, 3.893, 22.222], [3.588, 8.534, 15.759], [9.443, 3.666, 18.389], [4.462, 3.871, 15.346], [9.769, 7.669, 16.594], [6.966, 3.664, 18.288], [2.14, 3.416, 21.788], [3.634, 3.762, 17.967], [0.821, 7.947, 13.988], [5.652, 3.784, 19.88], [1.978, 0.74, 14.38], [8.815, 2.862, 16.612], [7.391, 3.998, 21.294], [7.732, 5.816, 12.919], [5.49, 7.942, 15.212], [1.743, 2.225, 16.382], [7.172, 10.396, 13.318], [0.811, 7.081, 19.842], [9.834, 7.278, 22.179], [3.951, 1.944, 15.045], [6.562, 4.271, 16.231], [9.861, 3.648, 22.255], [1.64, 9.712, 12.685], [5.241, 6.172, 16.319], [2.203, 5.82, 14.917], [2.11, 0.77, 21.631], [2.969, 5.405, 16.866], [6.535, 6.336, 18.947], [9.221, 8.983, 14.708], [8.46, 1.925, 14.53], [10.102, 10.213, 13.267], [8.419, 5.552, 16.909], [10.443, 2.496, 14.34], [4.55, 7.419, 22.3], [7.786, 7.724, 18.215], [10.087, 0.456, 15.775], [2.17, 7.237, 21.694]]}, "structure_after_r2SCAN": {"cell_angstrom": [10.5, 10.5, 31.0], "elements": "Si Si O O Si O O Si O Si Si Si O O O O Si Si O O O O Si O O O O O Si O Si O O O O O Si O Si O Si O O O O O O O O O Si O Si Si Si Si O Si O O O O O Si Si O O O O O O Si O Hf O Hf O O O O O O O O O Hf O Hf Hf O O O O O O Hf Hf O Hf Hf O O O O O O Hf Hf O Hf Hf Hf O O Hf O Hf O O Hf O Hf O O Hf Hf O Hf O O O O O O Hf O O O O Hf O Hf O O O Ce O O O O O O Ce O O O Ce Ce O O Ce O Ce Ce O Ce O O O Ce O Ce Ce O O O O Ce O O", "tags": "011000010001101000101101010110100101011010111000000101110001111011010101222121111121211212211212111121122221112122212222222212112221112211221111111111111111111111111111111111111111", "positions_angstrom": [[4.136, 7.156, 6.307], [9.252, 0.696, 10.4], [8.037, 4.598, 11.139], [8.192, 3.64, 8.625], [0.783, 10.255, 5.959], [3.46, 0.611, 8.991], [5.888, 6.121, 8.526], [4.503, 7.402, 12.024], [10.328, 5.417, 7.904], [1.398, 2.364, 6.453], [1.23, 7.497, 5.878], [9.618, 6.031, 16.151], [2.321, 7.257, 17.87], [1.045, 3.868, 6.029], [2.176, 2.998, 9.554], [9.166, 0.664, 8.824], [3.33, 0.616, 7.384], [4.938, 7.411, 8.922], [2.928, 0.458, 11.485], [4.761, 0.127, 6.844], [9.139, 5.427, 19.532], [4.904, 8.852, 12.692], [5.347, 4.935, 7.504], [5.469, 0.239, 10.955], [4.253, 4.158, 8.413], [8.732, 9.738, 10.812], [7.31, 9.97, 7.06], [1.36, 6.377, 9.812], [9.511, 8.306, 10.848], [4.71, 5.647, 6.188], [0.611, 1.516, 15.043], [0.608, 2.029, 7.834], [0.932, 1.259, 5.324], [0.366, 1.11, 10.473], [3.703, 7.352, 7.866], [4.816, 7.364, 10.483], [5.804, 9.42, 7.128], [4.442, 2.566, 10.543], [0.806, 6.342, 13.871], [8.168, 1.87, 6.679], [0.726, 2.374, 9.446], [9.794, 10.191, 6.555], [0.577, 8.621, 11.07], [8.374, 1.992, 10.895], [3.218, 4.951, 10.868], [0.265, 6.257, 5.435], [1.03, 7.616, 7.508], [5.348, 8.243, 6.06], [2.071, 10.156, 6.978], [5.714, 8.797, 8.632], [7.937, 3.423, 7.052], [10.269, 3.549, 10.017], [8.584, 0.428, 7.302], [4.066, 0.96, 10.472], [3.565, 3.731, 9.825], [2.045, 6.046, 11.222], [6.418, 3.913, 6.875], [10.377, 4.962, 6.342], [2.784, 7.264, 5.45], [2.87, 7.272, 12.021], [0.951, 5.677, 12.371], [4.81, 0.77, 13.483], [9.841, 5.812, 14.509], [0.256, 6.779, 8.673], [8.654, 3.481, 10.171], [8.795, 7.484, 12.058], [2.973, 2.084, 6.754], [9.498, 7.506, 9.402], [0.846, 8.879, 5.108], [5.33, 6.375, 12.924], [8.918, 4.305, 6.097], [5.716, 10.336, 12.522], [3.078, 0.178, 25.522], [9.698, 7.175, 24.058], [5.564, 1.926, 23.758], [8.348, 5.384, 21.419], [5.562, 5.425, 23.766], [4.075, 5.432, 19.926], [3.741, 1.706, 19.533], [5.76, 1.805, 21.027], [0.236, 5.257, 17.045], [6.138, 2.012, 15.585], [0.313, 8.924, 23.766], [8.954, 8.301, 19.36], [0.311, 5.426, 23.772], [5.241, 7.093, 20.284], [3.778, 8.972, 19.731], [1.785, 1.926, 25.15], [2.372, 1.744, 18.0], [8.327, 3.674, 25.527], [8.288, 1.931, 23.563], [6.288, 0.808, 18.62], [0.797, 2.426, 19.008], [3.041, 1.933, 23.566], [4.222, -0.03, 21.906], [9.698, 3.675, 24.055], [7.784, 1.887, 21.495], [7.355, 4.036, 14.124], [3.213, 9.008, 17.499], [3.412, 1.878, 21.519], [5.563, 8.924, 23.763], [9.636, 0.481, 21.921], [7.345, 10.344, 21.189], [3.039, 8.923, 23.57], [3.076, 3.675, 25.525], [8.285, 5.424, 23.57], [1.784, 5.424, 25.155], [9.088, 9.06, 21.22], [1.875, 10.34, 17.952], [2.529, 9.014, 21.435], [1.784, 8.924, 25.154], [5.559, -0.115, 20.222], [8.327, 0.178, 25.517], [8.325, 7.175, 25.528], [7.033, 8.924, 25.151], [7.294, 7.243, 14.565], [9.701, 0.176, 24.05], [5.886, 3.674, 25.576], [3.036, 5.424, 23.568], [7.035, 1.926, 25.147], [3.076, 7.174, 25.523], [4.451, 0.176, 24.052], [5.888, 0.177, 25.576], [0.636, 3.674, 25.582], [2.666, 5.19, 21.365], [7.033, 5.424, 25.153], [0.561, 8.998, 20.647], [0.316, 2.017, 20.96], [0.638, 0.176, 25.576], [0.635, 7.177, 25.586], [5.885, 7.176, 25.579], [6.353, 8.626, 19.588], [3.981, 0.714, 16.691], [5.31, 8.905, 17.13], [4.447, 3.675, 24.051], [8.287, 8.921, 23.568], [8.947, 2.018, 19.866], [6.771, 6.495, 21.307], [0.313, 1.927, 23.763], [4.448, 7.173, 24.052], [7.456, 9.797, 15.908], [6.007, 0.373, 16.804], [1.444, 5.183, 19.692], [4.242, 3.756, 21.888], [3.329, 8.558, 15.489], [9.185, 3.582, 18.229], [4.211, 3.926, 15.034], [9.52, 7.627, 16.452], [6.792, 3.541, 18.052], [1.81, 3.281, 21.491], [3.621, 3.58, 17.662], [0.642, 7.954, 13.889], [5.376, 3.608, 19.611], [1.821, 0.838, 14.17], [8.621, 2.773, 16.368], [7.15, 3.811, 20.917], [7.643, 5.802, 12.875], [5.214, 7.888, 15.023], [1.541, 2.327, 16.149], [7.182, 10.318, 13.166], [0.516, 6.963, 19.472], [9.468, 7.138, 21.874], [3.749, 1.992, 14.812], [6.244, 4.309, 16.083], [9.529, 3.497, 21.938], [1.543, 9.732, 12.574], [4.887, 6.112, 16.196], [1.98, 5.811, 14.83], [1.802, 0.616, 21.312], [2.708, 5.308, 16.776], [6.223, 6.203, 18.596], [9.044, 9.016, 14.512], [8.246, 1.926, 14.432], [10.017, 10.238, 13.101], [8.186, 5.471, 16.694], [10.239, 2.534, 14.099], [4.199, 7.373, 21.951], [7.481, 7.652, 17.934], [9.971, 0.483, 15.568], [1.83, 7.054, 21.345]]}, "run_times": ["melt and quench of 2 cells with the learned potential PET-MAD, 64 runs (180 atoms): 2,544 to 5,465 s each on 4 vCPUs (AMD EPYC, Intel Xeon).", "r²SCAN relaxation, 127 runs (180 atoms): 558 to 12,392 s each on 16 vCPUs (AMD EPYC, Intel Xeon).", "HSE06 single point, 4 runs (180 atoms): 775 to 987 s each on 16 vCPUs (AMD EPYC, Intel Xeon)."]}